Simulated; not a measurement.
{"formula": "C16H12O5", "space_group": "P-1", "property": "Bader charges", "method": {"name": "r²SCAN+rVV10, with Bader's analysis of the density", "program": "our DFT code", "known_error": "In our tests on over 100 crystals, our DFT code's and VASP's mean charges of an element differed by 0.01 e in the median, and by about 0.3 e at most, in perchlorates, where our DFT code's match a calculation with all the electrons."}, "notes": ["Sites are numbered by element in the order of the structure's list, and are given only where an element's atoms differ by 0.05 e or more.", "A Bader charge is not an oxidation state: in a salt it's usually smaller, and in an alloy it also counts how the atoms share the space.", "Our own script averages the atoms' charges, and gives any maximum of the density on a bond between two like atoms of a non-metal or metalloid to those atoms."], "caution": "The crystal's structure or ground state is in some doubt; see the notes after the results.", "values": {"mean_charges_e": {"C": 0.28, "H": 0.12, "O": -1.18}, "charges_of_unlike_sites_e": {"C1": 0.44, "C2": 0.62, "C3": 0.02, "C4": 0.6, "C5": -0.03, "C6": 0.61, "C7": 1.0, "C8": -0.02, "C9": -0.04, "C10": 0.98, "C11": -0.01, "C12": -0.04, "C13": -0.02, "C14": -0.01, "C15": -0.02, "C16": 0.44, "H1": 0.04, "H2": 0.04, "H3": 0.07, "H4": 0.11, "H5": 0.66, "H6": 0.08, "H7": 0.07, "H8": 0.11, "H9": 0.07, "H10": 0.04, "H11": 0.05, "H12": 0.05, "O1": -1.21, "O2": -1.15, "O3": -1.17, "O4": -1.15, "O5": -1.21}, "mean_basin_volumes_Å3": {"C": 8.9, "H": 5.8, "O": 15.2}}, "structure": {"cell": {"a": 7.224, "b": 7.967, "c": 11.444, "alpha": 96.71, "beta": 93.18, "gamma": 117.13}, "sites": [["C", "2i", 0.0019, 0.2206, 0.4724], ["C", "2i", 0.1886, 0.1642, 0.2461], ["C", "2i", 0.1973, 0.1639, 0.1248], ["C", "2i", 0.2009, 0.3262, 0.3169], ["C", "2i", 0.223, 0.3216, 0.0745], ["C", "2i", 0.2237, 0.4851, 0.2661], ["C", "2i", 0.2435, 0.3112, 0.9462], ["C", "2i", 0.2358, 0.4871, 0.1436], ["C", "2i", 0.2622, 0.4742, 0.89], ["C", "2i", 0.2548, 0.6488, 0.0868], ["C", "2i", 0.275, 0.4665, 0.7687], ["C", "2i", 0.2722, 0.6371, 0.9577], ["C", "2i", 0.2997, 0.6202, 0.7141], ["C", "2i", 0.2996, 0.7923, 0.9023], ["C", "2i", 0.3128, 0.7835, 0.7815], ["C", "2i", 0.4403, 0.7835, 0.3796], ["H", "2i", 0.0735, 0.9229, 0.5795], ["H", "2i", 0.0955, 0.7089, 0.5374], ["H", "2i", 0.0273, 0.2116, 0.5653], ["H", "2i", 0.1891, 0.0405, 0.0695], ["H", "2i", 0.1899, 0.9234, 0.2435], ["H", "2i", 0.2664, 0.3382, 0.7194], ["H", "2i", 0.3105, 0.6123, 0.6195], ["H", "2i", 0.3105, 0.9201, 0.9531], ["H", "2i", 0.3338, 0.9059, 0.7407], ["H", "2i", 0.4252, 0.9086, 0.4159], ["H", "2i", 0.4679, 0.1841, 0.695], ["H", "2i", 0.5164, 0.7412, 0.4475], ["O", "2i", 0.1765, 0.0199, 0.2998], ["O", "2i", 0.204, 0.334, 0.4363], ["O", "2i", 0.251, 0.1744, 0.8892], ["O", "2i", 0.2314, 0.6348, 0.3402], ["O", "2i", 0.2536, 0.7929, 0.1395]], "relaxed_in": "r²SCAN+rVV10", "starting_structure": "a measured one from the Crystallography Open Database"}, "ground_state": {"method": "r²SCAN+rVV10", "program": "our DFT code", "energy_above_hull_meV_per_atom": 257, "magnetic_order": "none"}, "notes_on_the_results": {"notes": ["The remaining notes are on the crystal's structure and ground state.", "Its volume ends 8% smaller than in the measured structure from which it began. The calculation leaves out thermal and zero-point expansion.", "In our tests on crystals of molecules, so narrow a gap in r²SCAN+rVV10 was typically 25 to 40% narrower than HSE06's, which may itself be too narrow."]}, "run_times": {"this_property": ["Our DFT code, r²SCAN+rVV10 single point with Bader charges (66 atoms, 75 k-points): 62 s on 16 vCPUs (Intel Xeon)."]}}